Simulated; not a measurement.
{"formula": "K2AgSbS4", "space_group": "Pnn2", "property": "point defect", "of": {"defect": "Ag vacancy", "site": ["Ag", "2a", 0, 0, 0.5125]}, "method": {"name": "HSE06 supercell at one k-point, with the atoms held where r²SCAN+rVV10 left them after a search in PBEsol, and corrected for its size", "program": "VASP 6.6.1, with our DFT code for the band gap and the permittivities, and pydefect 0.10.1 for the correction", "known_error": "This sort of defect wasn't checked systematically, but donors' levels deeper than 0.1 eV were 0.3 eV from measured ones on average, and anion vacancies' 0.5 eV; it binds localised holes less deeply than our study in r²SCAN, by up to 2 eV in the widest gaps."}, "notes": ["VASP then ran HSE06 on three of the defect's structures and on the perfect cell, with the atoms held. Those are the states that were stable in r²SCAN or might become so, and the hybrid hasn't tested any other charge. The valence-band top is the perfect cell's highest level, moved by r²SCAN's step from its k-point to the true top, and the gap of 2.2 eV is HSE06's by our DFT code. These values leave out spin–orbit coupling, which hardly changes the ground state's gap.", "The remaining notes are on the crystal's structure and ground state.", "r²SCAN+rVV10 puts Cu's and Ag's filled d levels too high, so such a compound's gap is typically 0.6 to 1.1 eV too narrow, and can close."], "caution": "Some of these results are doubtful; see the notes after them.", "values": {"stable_charges": null, "transition_levels": null}, "structure": {"cell": {"a": 10.212, "b": 10.494, "c": 7.852}, "sites": [["K", "2a", 0, 0, 0], ["K", "2b", 0, 0.5, 0.3376], ["K", "4c", 0.2548, 0.2291, 0.4994], ["Ag", "2a", 0, 0, 0.5125], ["Ag", "2b", 0, 0.5, 0.7968], ["Sb", "4c", 0.2281, 0.7742, 0.5001], ["S", "4c", 0.0449, 0.7974, 0.3196], ["S", "4c", 0.075, 0.2783, 0.8438], ["S", "4c", 0.2145, 0.9486, 0.6881], ["S", "4c", 0.2182, 0.577, 0.64]], "relaxed_in": "r²SCAN+rVV10", "starting_structure": "a measured one from the Crystallography Open Database"}, "ground_state": {"method": "r²SCAN+rVV10", "program": "our DFT code", "energy_above_hull_meV_per_atom": 2, "magnetic_order": "none"}, "notes_on_the_results": {"notes": ["Charges from +1 to −1 were calculated, in a supercell of 64 atoms whose images lie 12.9 Å apart. There, at one mean-value k-point, away from Γ, VASP relaxed ten defect structures with PBEsol, and then, with r²SCAN+rVV10, the best at each charge that the defect held. A relaxation stops, often at its first step in the second functional, once it is predicted to gain under 4 meV more in the first or 8 meV in the second, and that gain is counted. One that runs out of steps may have up to 50 meV left. The size correction (after Kumagai and Oba) uses a static permittivity of 8.4 to 8.9 by axis. Of two sites it is on the one that is lowest at a charge of −1, by 0.37 eV in PBEsol. Its other charges were started only there, and on another site its levels may differ.", "Its levels in HSE06 aren't settled, since not every run finished soundly.", "Counting from the valence-band top, the study from r²SCAN+rVV10's energies, in the same gap, has (0/−1) at 0.37 eV. That study's energy at a charge of 0 isn't plain r²SCAN's, whose self-interaction tends to spread a carrier. The trapped hole's energy is taken from its orbital, as calculated in the same structure without that carrier.", "These further numbers aren't settled. By HSE06's own states, at 0 and −1, (0/−1) lies 0.11 eV above the valence-band top. The energy of so spread a hole depends on the cell. At its one k-point, the perfect crystal's highest filled level lies 0.21 eV below the valence-band top, and the hole gains up to 0.08 eV by exchange with itself."]}, "run_times": {"this_property": ["Our DFT code, r²SCAN single point (32 atoms, 3×3×3 k-mesh): 34 s on 4 vCPUs (AMD EPYC).", "Our DFT code, r²SCAN single point (32 atoms, 54 k-points): 22 s on 16 vCPUs (AMD EPYC).", "Our DFT code, r²SCAN single point with band energies, 3 runs (32 atoms): from 17 s (36 k-points, bands at 4 k-points) to 43 s (3×3×3 k-mesh, bands at 47 k-points) on 16 vCPUs, summing to 85 s.", "Our DFT code, HSE06 single point with band energies (32 atoms, 12 k-points, bands at 2 k-points): 3.9 min on 32 vCPUs (Intel Xeon).", "Our DFT code, r²SCAN DFPT Γ-point phonons, permittivity and Born charges with their ground state (32 atoms, 24 k-points, further k-points of its own for the field's response): 3.7 min on 16 vCPUs (AMD EPYC).", "pydefect, finite-size charge corrections, 16 runs: 2 to 3 s each on 4 vCPUs, summing to 33 s.", "Its runs, timed or not, include those on the perfect crystal, and the semilocal search for the defect's structures."]}}